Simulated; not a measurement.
{"material": "amorphous Zr₄₆Hf₂₄Ti₁₆Lu₁₄ oxide", "nominal_atomic_percent": {"Hf": 8.19, "Lu": 4.78, "O": 65.87, "Ti": 5.46, "Zr": 15.7}, "how_its_cells_were_made": "The learned potential PET-MAD-S 1.6 cooled 6 melts of about 100 atoms (starting temperature 3800 to 4500 K) at 84 to 98 K/ps, with its pressure corrected to DFT's, to 45% of their starting temperature, and then to 300 K in a few ps. VASP, in r²SCAN+rVV10 without spin, then relaxed each glass's atoms and volume at 0 K. Springs kept the hot anions from pairing. So fast a quench leaves more disorder than a real glass has, and the composition may really crystallise or unmix.", "cell": "Number 6 of 6. One cell's values scatter about the glass's.", "atoms_in_the_cell": {"Hf": 8, "Lu": 4, "O": 66, "Ti": 6, "Zr": 16}, "structure": {"method": "A learned potential's quench, last relaxed in r²SCAN+rVV10 by our DFT code.", "cubic_cell_side_angstrom": 10.618, "positions_angstrom": {"Hf": [[0.37, 4.05, 3.13], [8.65, 2.0, 5.4], [7.37, 5.99, 0.6], [8.46, 5.54, 7.46], [10.08, 1.72, 10.28], [8.13, 8.88, 6.51], [2.97, 6.38, 4.19], [3.19, 9.35, 6.07]], "Lu": [[2.07, 5.67, 7.67], [5.07, 1.07, 3.57], [1.13, 0.35, 3.64], [2.72, 2.83, 5.32]], "O": [[1.46, 7.02, 0.71], [9.59, 0.88, 3.39], [1.87, 9.52, 7.77], [3.19, 0.3, 2.8], [2.31, 0.68, 5.67], [1.12, 9.55, 2.02], [4.18, 0.25, 0.24], [5.97, 2.16, 1.84], [9.8, 10.31, 10.21], [1.03, 1.26, 8.35], [2.99, 4.99, 9.63], [3.83, 5.85, 2.43], [7.87, 2.41, 10.33], [5.49, 5.33, 0.45], [8.73, 3.58, 6.9], [5.05, 6.37, 4.65], [4.7, 7.98, 6.85], [9.85, 9.3, 7.76], [4.51, 3.15, 4.02], [8.97, 10.56, 5.69], [9.99, 5.7, 4.2], [6.77, 10.01, 9.93], [9.89, 2.82, 1.43], [2.07, 9.53, 10.3], [6.86, 6.75, 2.57], [9.34, 1.87, 8.37], [3.7, 3.22, 1.36], [1.9, 4.73, 4.5], [0.31, 3.67, 9.58], [7.26, 5.49, 5.64], [4.31, 10.3, 8.05], [9.36, 5.89, 1.6], [9.76, 7.87, 10.59], [3.66, 8.45, 4.3], [4.26, 5.27, 7.07], [7.07, 7.71, 10.35], [4.07, 8.33, 1.6], [4.18, 7.6, 9.55], [10.56, 5.05, 7.26], [4.47, 2.39, 6.76], [6.96, 7.17, 7.63], [3.42, 2.38, 9.34], [8.66, 5.47, 9.57], [7.91, 0.44, 1.33], [1.17, 4.6, 1.36], [5.87, 1.88, 8.87], [1.37, 2.45, 3.56], [4.87, 0.01, 5.48], [9.24, 7.14, 6.44], [7.13, 1.72, 6.73], [7.11, 8.6, 4.77], [6.72, 9.86, 7.43], [8.99, 3.47, 3.92], [6.09, 9.9, 2.77], [8.58, 8.73, 1.9], [1.04, 9.34, 5.31], [1.41, 1.43, 0.27], [9.71, 8.5, 3.94], [7.24, 1.37, 4.01], [2.13, 7.1, 6.04], [1.31, 7.13, 3.41], [1.97, 3.58, 7.22], [0.02, 2.06, 5.98], [0.75, 6.78, 8.89], [6.64, 4.29, 8.21], [7.22, 4.29, 2.3]], "Ti": [[7.6, 2.66, 8.4], [3.02, 9.81, 1.37], [0.13, 3.22, 7.58], [5.55, 6.4, 6.39], [5.51, 0.76, 7.0], [8.32, 9.32, 0.21]], "Zr": [[8.14, 2.32, 2.25], [0.49, 8.71, 9.29], [3.5, 6.51, 0.42], [6.1, 1.06, 0.15], [10.6, 7.93, 2.04], [8.17, 10.0, 3.46], [5.46, 8.12, 3.3], [8.07, 5.51, 3.8], [5.74, 8.52, 8.78], [10.57, 5.64, 10.51], [0.38, 0.12, 6.76], [2.73, 0.44, 9.17], [2.23, 3.25, 0.15], [0.22, 7.39, 5.19], [4.61, 3.62, 8.29], [5.06, 4.14, 2.34]]}}, "density": {"method": "The volume that VASP's r²SCAN+rVV10 gave after the learned potential's quench.", "known_error": "It was 4% from the measured density (root mean square) in 45 oxide glasses and dense films.", "g_per_cm3": 6.84}, "thermal_conductivity": {"method": "Calculated by the harmonic theory of Allen and Feldman, in r²SCAN+rVV10 without spin, by our plane-wave PAW DFT code. That relaxed the cell's atoms again at its volume, to 0.003 eV/Å, and found its force constants by perturbation theory, at 500 eV and Γ. They were interpolated to 4×4×4 wavevectors, with the long-ranged forces of the Born charges. A mode's diffusivity sums its couplings to the others by the heat flux, and we gave that sum's delta function a Gaussian's standard deviation of 1.1 meV, which is four spacings of the lower half of the modes. The modes have Bose–Einstein statistics, and the structure is frozen at every temperature. Anharmonicity, the long free paths of sound waves, any electrons' heat and a film's interfaces are left out.", "known_error": "It usually reads low, and it failed its check on films. For about 55 bulk oxide glasses at room temperature, it gave a median 0.8 of the measured value, and 0.65 to 1.1 for eight in ten. About a quarter of those were measured as diffusivities, which we multiplied by our own heat capacities. For 19 oxide and nitride films the median was 0.8 too, but that range was 0.5 to 1.6, and it predicted the changes between one laboratory's films no better than assuming none. In–Zn and In–Ga–Zn oxides read 0.45 to 0.75, and no oxide of Hf or Zr could be checked. Other temperatures are nearly unchecked, and the cold values can be much lower still, as Si₃N₄'s was at 100 K.", "at_300_k_w_per_m_k": 0.97, "along_x_y_and_z_at_300_k_w_per_m_k": [1.03, 0.959, 0.921], "by_temperature_w_per_m_k": {"100 K": 0.447, "150 K": 0.644, "200 K": 0.791, "250 K": 0.896, "300 K": 0.97, "400 K": 1.06, "500 K": 1.11, "600 K": 1.14}}, "dielectric_response": {"method": "Perturbation theory in r²SCAN+rVV10 by our DFT code, on a shifted 2×2×2 mesh, with the ions' part from the harmonic modes at Γ. One soft mode can dominate that part in a cell.", "known_error": "These weren't themselves checked against measurements. In 356 oxide cells both constants were a median 2% above those of a method in VASP, whose static constant erred by about 25% against measured oxides. That one was 1.6 to 1.8 times too high for five of nine films with much La or Zr, and only 0.4 to 0.6 of the four highest measured constants, those of Nb₂O₅, SrTa₂O₆, LaLuO₃ and a bismuth borate.", "electronic_dielectric_constant": 4.82, "static_dielectric_constant": 22.7, "mean_born_charges_e": {"Hf": 5.18, "Lu": 3.97, "O": -2.56, "Ti": 4.76, "Zr": 5.21}}, "run_times": ["r²SCAN+rVV10 relaxation, perturbation theory with a field and Allen–Feldman sums in our DFT code (100 atoms): 675 s on 16 vCPUs (AMD EPYC)."]}